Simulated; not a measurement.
{"formula": "Li2PdF6", "space_group": "P4_2/mnm", "property": "lattice thermal conductivity", "of": {"temperature_K": 600}, "method": {"name": "the phonons' Boltzmann equation with three-phonon, four-phonon and isotope scattering, and wave-like tunnelling between branches, on forces from r²SCAN", "program": "The DFT code, phono3py 4.13 and FourPhonon 1.3, with our own scripts for the force constants", "known_error": "In our tests near 300 K, some in PBEsol, crystals that were too anharmonic for this method or had imaginary modes came out at 0.3 to 4 times the measured value."}, "notes": ["The crystal is taken as perfectly ordered, and any mixing of its elements on one kind of site, as in a solid solution, would usually lower the conductivity, and greatly if their masses differ widely.", "An element's sites are numbered in the order in which the structure lists them.", "Wavevectors q are in the reciprocal axes of the conventional cell.", "The remaining notes are on the crystal's structure and ground state.", "In our tests on compounds of Rh, Ir, Pd, Pt or Au with oxygen or a halogen, the gap in r²SCAN was typically 30 to 50% narrower than HSE06's, which may itself be too wide."], "caution": "Some of these results are doubtful; see the notes after them.", "values": {"conductivity_W_per_m_K": null}, "structure": {"cell": {"a": 4.614, "c": 9.011}, "sites": [["Li", "4e", 0, 0, 0.3363], ["Pd", "2a", 0, 0, 0], ["F", "4f", 0.2939, 0.2939, 0], ["F", "8j", 0.3064, 0.3064, 0.3397]], "relaxed_in": "r²SCAN", "starting_structure": "a calculated one from the Materials Project"}, "ground_state": {"method": "r²SCAN", "program": "dft", "energy_above_hull_meV_per_atom": 0, "magnetic_order": "none"}, "notes_on_the_results": {"notes": ["The conductivity isn't settled, since at 600 K the calculated widths of its phonons are on average 12.5% of their frequencies, and we trust this perturbation theory only up to 8%. Without four-phonon scattering, whose calculated rates are unsure once they are so high, the mean width would be 6.6%. The fitted force constants give no imaginary phonon.", "The solution itself came to 1.68 W/(m K), as a mean over directions. That and the figures below may be far off, and count as no values. In our tests, crystals that were too anharmonic mostly came out at 0.4 to 0.9 times their measured conductivities, but CuI at 4 times. The force constants were fitted to the forces in 66 randomly displaced supercells, with Born charges found by perturbation theory with r²SCAN.", "By direction, the solution came to 1.70 W/(m K) in the plane of a and b, and 1.63 along c.", "The heat capacity is 3.66 MJ/(m³ K). In displacements as large as classical thermal motion's, the cubic forces are 25% of the harmonic ones. The strongest bonds set that figure, which says little of a loosely held atom. Over all the modes, most of which carry little heat, the phonons' widths are on average 12.5% of their frequencies, and would be 6.6% without four-phonon scattering. Four-phonon collisions make 23% of the scattering of those that carry the heat.", "Half of the heat is carried by phonons below 67 cm⁻¹, and nine tenths below 216, in a spectrum that reaches 652 and whose widest gap runs from 493 to 540. Half is carried by free paths of over 4.0 nm, in modes that hold 1.4% of the heat capacity. Half is carried by phonons that are faster than 2.5 km/s, and half by those that live longer than 1.5 ps. These medians follow whichever modes still carry the heat, so more scattering can raise them.", "By frequency, in steps of 50 cm⁻¹ from zero, the shares of the heat are 34, 40, 12, 2, 6 and 2%, with 4% above 300. By branch, counted from the lowest at each wavevector, the first 6 carry 30, 16, 14, 7, 4 and 4%, and the other 48 together 25%.", "These are the 8 modes with the largest shares of the heat on this mesh of 405 wavevectors, each with its number of equivalent wavevectors, its frequency, speed and lifetime, and their joint share: branch 1 at q = (1/9, 0, 0), ×4, 23 cm⁻¹, 2.8 km/s, 13 ps, 3.6%; branch 3 at q = (1/9, 0, 0), ×4, 34 cm⁻¹, 4.1 km/s, 5.9 ps, 3.4%; branch 1 at q = (1/9, 1/9, 1/5), ×8, 31 cm⁻¹, 2.6 km/s, 7.3 ps, 2.5%; branch 3 at q = (1/9, 0, 1/5), ×8, 51 cm⁻¹, 4.3 km/s, 2.3 ps, 2.4%; branch 1 at q = (1/9, 1/9, 0), ×4, 22 cm⁻¹, 2.2 km/s, 15 ps, 2.3%; branch 1 at q = (0, 0, 1/5), ×2, 21 cm⁻¹, 2.8 km/s, 18 ps, 2.3%; branch 2 at q = (0, 0, 1/5), ×2, 21 cm⁻¹, 2.8 km/s, 18 ps, 2.3%; branch 3 at q = (0, 0, 1/5), ×2, 39 cm⁻¹, 5.1 km/s, 5.2 ps, 2.1%. The modes nearest Γ also stand for the longer waves that the mesh misses, so their shares, and those of the lowest frequencies, depend on the mesh. The four-phonon rates are sampled at random, so the lifetime and share of a mode that is scattered mostly that way can be far off.", "It would be 27% higher without four-phonon scattering, the same with one isotope of each element, and 1% lower by relaxation times, which treat every collision as resisting the flow. Tunnelling between modes gives 29% of it, or 0.49 W/(m K), which is left out of the shares of the heat above. Our own correction for the longest sound waves, which phono3py's mesh samples poorly, gives 8% of the conductivity. In grains of 100 nm, whose walls scatter every phonon, it is 1.57 W/(m K), or 93% as much. That includes 0.49 W/(m K) of tunnelling, which was calculated again with the walls' scattering added to the modes' widths. Of the heat in those grains, tunnelling aside, half is carried below 73 cm⁻¹ and nine tenths below 221, and the lowest three branches carry 56%. With tunnelling, the conductivity within such a grain is 1.60 W/(m K) along a, 1.60 along b and 1.49 along c. Tunnelling isn't calculated again for the mean values without four-phonon scattering and with one isotope of each element, but is held at 0.49 W/(m K).", "By the fitted force constants, the lowest optical mode at Γ is 42 cm⁻¹, moving the atoms mostly perpendicular to c, with 100% of its kinetic energy on F (58% on F2 and 42% on F1); and the lowest mode of the waves that double the cell, at Z, is 50 cm⁻¹, moving the atoms mostly perpendicular to c, with 48% of its kinetic energy on F (31% on F2 and 17% on F1) and 46% on Pd. A mode can be low because its atoms are heavy, so these shares needn't show which atom is held most loosely.", "At 600 K its phonons are strongly damped. Heat then also shifts their frequencies, which is left out, and can change the value by a third or more.", "A separate calculation of its harmonic spectrum, by frozen waves, found no imaginary mode at its own wavevectors."]}, "run_times": {"this_property": ["Drawing of randomly displaced supercells: 2 s on 4 vCPUs (AMD EPYC).", "r²SCAN single point, 20 runs: from 16 s (72 atoms, 4 k-points) to 26 s (54 atoms, 2×2×2 k-mesh) on 4 vCPUs (AMD EPYC), summing to 7.0 min.", "r²SCAN single point, 50 runs: from 7 s (90 atoms, 3 k-points) to 17 s (90 atoms, 2×2×2 k-mesh) on 16 vCPUs (AMD EPYC), summing to 9.2 min.", "r²SCAN DFPT permittivity and Born charges with their ground state (18 atoms, 72 k-points, further k-points of its own for the field's response): 15 s on 16 vCPUs (AMD EPYC).", "phono3py and FourPhonon, phonon Boltzmann transport with three-phonon scattering and randomly sampled four-phonon processes, after a fit of force constants to given forces (18 atoms, 405 three-phonon q-points): 2.8 min on 16 vCPUs (AMD EPYC).", "Together these used 3.7 vCPU-hours."]}}